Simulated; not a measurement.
{"formula": "K2Cd2Ge2O7", "space_group": "P-31m", "property": "band gap", "method": {"name": "HSE06, without phonons or spin–orbit coupling, but for the values that name the coupling", "program": "dft", "known_error": "In our tests on 31 oxides and halides of Zn, Cd, Ga, In, Ge, Sn or Sb, HSE06's gap was nearly always narrower than the measured one, by 0.55 eV on average."}, "structure": {"cell": {"a": 5.472, "c": 7.031}, "sites": [["K", "2c", "1/3", "2/3", 0], ["Cd", "2d", "1/3", "2/3", 0.5], ["Ge", "2e", 0, 0, 0.2546], ["O", "1a", 0, 0, 0], ["O", "6k", 0.3133, 0, 0.3066]], "relaxed_in": "r²SCAN", "starting_structure": "a calculated one, made by putting other elements into a structure from the Materials Project or the Crystallography Open Database and relaxing it with the learned potential PET-OMat"}, "values": {"band_gap_eV": 3.67, "gap_type": "indirect", "valence_top_at": "H", "conduction_bottom_at": "Γ", "least_direct_gap_eV": 3.96, "least_direct_gap_at": "Γ", "band_gap_with_spin_orbit_eV": 3.67}, "ground_state": {"method": "r²SCAN", "program": "dft", "energy_above_hull_meV_per_atom": 0, "band_gap_eV": 2.62, "magnetic_order": "none"}, "notes_on_the_results": {"notes": ["Spin–orbit coupling doesn't change the gap in r²SCAN on this structure, and so is taken not to change HSE06's."]}, "run_times": {"this_property": ["HSE06 single point with band energies (13 atoms, 81 k-points, bands at 5 k-points): 35 s on 16 vCPUs (Intel Xeon).", "r²SCAN+SOC single point with band energies (13 atoms, 81 k-points, with a search for the band edges over many further k-points): 16 s on 16 vCPUs (Intel Xeon).", "Together these used 14 vCPU-minutes.", "Of these, the runs added for a study of the band edges with spin–orbit coupling (methods run: r²SCAN+SOC) used 4.3 vCPU-minutes.", "A calculation may also rest on runs that weren't added for it."]}}